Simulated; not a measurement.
{"formula": "C2H6N4NaO4P", "space_group": "C2/c", "property": "phonon spectrum", "method": {"name": "harmonic phonons by finite displacements in r²SCAN+rVV10", "program": "The DFT code for the forces and phonopy 4.13 for the interpolation, with our own scripts for the force constants and sums", "known_error": "In our tests of r²SCAN on insulators without moments, the highest optical frequency at Γ, without any longitudinal shift, was typically 1.3% from the measured one (91 crystals) and the entropy at 298 K 1.2% (62), with nine in ten within about 6 and 4%, but one soft polar mode was 30% too low."}, "notes": ["The force constants are from frozen waves at 6 distinct wavevectors, on a superlattice that is at least 13 Å across.", "The LO–TO splitting is from Born charges and ε∞ found by perturbation theory with r²SCAN.", "The optical frequencies at Γ are without the shift of the longitudinal modes.", "The sums over the modes are given whether or not the crystal survives to each temperature, and leave out anharmonicity and thermal expansion.", "An instability between the calculated wavevectors could be missed, as could a weak one to a uniform strain.", "The Debye temperature is that of a Debye spectrum with the same mean frequency, and can lie far from the usual one, which rests on the sound waves.", "The dispersion's lines are in the reciprocal axes of the conventional cell, and run from Γ up to the wave that doubles the primitive cell. A point with * is interpolated, which is least sure for the lowest branches, and can make a real mode imaginary. At ζ = 0 the longitudinal modes have their shift for that direction. Only the lowest and the highest modes are listed, and … stands for the rest.", "Wavevectors q are in the reciprocal axes of the conventional cell. After ≡ comes the shortest equivalent one.", "The remaining notes are on the crystal's structure and ground state.", "The gap in r²SCAN+rVV10 is typically 20 to 30% too narrow, by our tests."], "caution": "Some of these results are doubtful; see the notes after them.", "values": {"has_imaginary_modes": null, "highest_frequency_cm-1": 3562, "optical_frequencies_at_gamma_cm-1": [37, 40, 89, 92, 99, 113, 116, 117, 122, 132, 134, 152, 154, 154, 158, 174, 175, 191, 196, 211, 231, 232, 238, 242, 251, 262, 286, 307, 323, 362, 366, 391, 391, 416, 416, 421, 422, 482, 495, 504, 518, 537, 538, 539, 563, 565, 597, 598, 605, 616, 618, 620, 659, 736, 739, 747, 753, 777, 784, 805, 808, 835, 839, 866, 874, 1044, 1050, 1053, 1058, 1076, 1078, 1153, 1153, 1183, 1184, 1261, 1267, 1374, 1377, 1395, 1396, 1449, 1465, 1470, 1479, 1559, 1580, 1588, 1615, 1666, 1670, 1683, 1700, 3408, 3414, 3423, 3428, 3510, 3511, 3512, 3516, 3538, 3539, 3542, 3549], "highest_longitudinal_frequency_at_gamma_cm-1": 3562, "frequencies_at_zone_boundary_cm-1": {"q = (1/2, 1/2, 0)": [17, 63, 69, 70, 80, 88, 93, 100, 109, 113, 116, 119, 124, 130, 132, 137, 143, 175, 176, 184, 191, 196, 208, 217, 241, 243, 244, 258, 269, 283, 314, 318, 359, 367, 387, 396, 411, 416, 418, 423, 490, 491, 520, 532, 532, 550, 554, 555, 581, 598, 600, 604, 615, 618, 660, 664, 734, 742, 753, 755, 776, 781, 805, 811, 837, 838, 872, 877, 1044, 1052, 1055, 1058, 1082, 1083, 1153, 1155, 1183, 1183, 1263, 1265, 1374, 1377, 1394, 1397, 1455, 1461, 1468, 1483, 1565, 1583, 1592, 1616, 1667, 1689, 1690, 1698, 3408, 3414, 3424, 3427, 3511, 3511, 3515, 3515, 3539, 3540, 3545, 3553], "q = (1, 0, 0) ≡ (0, 1, 0)": [32, 49, 56, 90, 94, 98, 98, 104, 113, 118, 120, 122, 126, 131, 132, 139, 159, 164, 169, 172, 191, 193, 204, 214, 225, 243, 245, 264, 273, 287, 318, 318, 359, 365, 388, 394, 412, 414, 415, 420, 481, 492, 514, 531, 538, 547, 549, 551, 562, 598, 604, 605, 618, 638, 664, 670, 732, 750, 753, 758, 777, 780, 796, 815, 835, 841, 866, 881, 1042, 1053, 1055, 1058, 1075, 1102, 1152, 1154, 1182, 1185, 1262, 1264, 1370, 1381, 1391, 1400, 1459, 1462, 1462, 1484, 1556, 1584, 1612, 1614, 1652, 1670, 1698, 1714, 3408, 3414, 3422, 3427, 3510, 3513, 3514, 3515, 3538, 3539, 3551, 3552], "q = (1/2, 1/2, 1/2)": [49, 60, 62, 71, 72, 86, 99, 106, 107, 114, 117, 118, 131, 134, 137, 137, 155, 159, 183, 190, 190, 200, 208, 224, 227, 239, 251, 251, 282, 283, 309, 319, 360, 363, 389, 393, 415, 417, 421, 423, 491, 509, 514, 520, 537, 546, 550, 571, 575, 580, 601, 609, 613, 624, 646, 652, 740, 743, 744, 748, 785, 791, 794, 798, 833, 840, 873, 876, 1044, 1045, 1053, 1054, 1074, 1076, 1162, 1163, 1178, 1179, 1266, 1271, 1372, 1378, 1399, 1413, 1459, 1463, 1477, 1478, 1580, 1600, 1600, 1616, 1657, 1663, 1683, 1689, 3417, 3419, 3422, 3423, 3511, 3512, 3513, 3519, 3541, 3542, 3544, 3547], "q = (0, 0, 1/2)": [51, 51, 65, 65, 81, 81, 86, 86, 103, 103, 122, 122, 132, 132, 139, 139, 163, 163, 180, 180, 196, 196, 223, 223, 234, 234, 246, 246, 280, 280, 315, 315, 361, 361, 392, 392, 420, 420, 424, 424, 491, 491, 516, 516, 540, 540, 551, 551, 580, 580, 606, 606, 618, 618, 641, 641, 740, 740, 748, 748, 790, 790, 795, 795, 837, 837, 872, 872, 1044, 1044, 1053, 1053, 1072, 1072, 1163, 1163, 1178, 1178, 1270, 1270, 1377, 1377, 1404, 1404, 1465, 1465, 1481, 1481, 1589, 1589, 1595, 1595, 1673, 1673, 1682, 1682, 3420, 3420, 3422, 3422, 3511, 3511, 3517, 3517, 3541, 3541, 3547, 3547], "q = (1, 0, 1/2) ≡ (0, 1, 1/2)": [65, 65, 84, 84, 90, 90, 103, 103, 112, 112, 117, 117, 122, 122, 140, 140, 166, 166, 171, 171, 194, 194, 219, 219, 235, 235, 248, 248, 287, 287, 314, 314, 360, 360, 392, 392, 410, 410, 421, 421, 490, 490, 535, 535, 540, 540, 550, 550, 583, 583, 611, 611, 625, 625, 656, 656, 740, 740, 748, 748, 784, 784, 798, 798, 837, 837, 874, 874, 1044, 1044, 1053, 1053, 1078, 1078, 1162, 1162, 1178, 1178, 1268, 1268, 1376, 1376, 1406, 1406, 1458, 1458, 1476, 1476, 1584, 1584, 1609, 1609, 1671, 1671, 1680, 1680, 3418, 3418, 3421, 3421, 3512, 3512, 3516, 3516, 3541, 3541, 3546, 3546]}, "dispersion_cm-1": {"(ζ, 0, 0)": {"ζ = 0": [0, 0, 0, 37, 57, 89, 92, 99, 113, 116, 117, 121, 132, 134, 152, 154, 155, "…", 3516, 3539, 3542, 3543, 3549], "ζ = 1/2*": [52, 60, 72, 73, 78, 85, 90, 93, 99, 113, 114, 117, 130, 131, 135, "…", 3515, 3539, 3540, 3548, 3549], "ζ = 1": [32, 49, 56, 89, 94, 98, 98, 104, 113, 118, 120, 122, 126, 131, 132, "…", 3515, 3538, 3539, 3551, 3552]}, "(0, ζ, 0)": {"ζ = 0": [0, 0, 0, 37, 40, 89, 92, 100, 113, 116, 117, 121, 132, 134, 152, 154, 154, "…", 3517, 3539, 3539, 3542, 3562], "ζ = 1/2*": [23, 31, 57, 66, 72, 92, 93, 98, 110, 119, 119, 125, 127, 129, 137, "…", 3516, 3538, 3539, 3545, 3559], "ζ = 1": [32, 49, 56, 89, 94, 98, 98, 104, 113, 118, 120, 122, 126, 131, 132, "…", 3515, 3538, 3539, 3551, 3552]}, "(0, 0, ζ)": {"ζ = 0": [0, 0, 0, 37, 42, 90, 92, 99, 114, 116, 117, 121, 132, 134, 152, 154, 154, 158, "…", 3518, 3539, 3542, 3547, 3549], "ζ = 1/4*": [33, 37, 47, 51, 52, 88, 93, 100, 103, 108, 117, 125, 125, 131, 144, "…", 3518, 3540, 3542, 3547, 3548], "ζ = 1/2": [51, 51, 65, 65, 81, 81, 86, 86, 103, 103, 122, 122, 132, 132, 139, 139, 163, 163, 180, 180, 196, 196, 223, 223, 234, 234, 246, 246, 280, 280, "…", 3422, 3422, 3511, 3511, 3517, 3517, 3541, 3541, 3547, 3547]}}, "density_of_states": {"bin_width_cm-1": 200, "percent_of_modes": [20, 13, 13, 12, 5, 9, 5, 7, 5, 0, 0, 0, 0, 0, 0, 0, 0, 11]}, "mean_frequency_cm-1": 992, "mean_frequency_by_element_cm-1": {"Na": 207, "C": 1002, "P": 610, "O": 497, "N": 684, "H": 1719}, "debye_temperature_of_the_mean_frequency_K": 1903, "widest_gap_cm-1": 1694, "branch_groups": [{"branches": 30, "range_cm-1": [0, 295], "kinetic_energy_percent": {"O": 34, "N": 30, "Na": 19}}, {"branches": 2, "range_cm-1": [307, 325], "kinetic_energy_percent": {"O": 45, "N": 40}}, {"branches": 2, "range_cm-1": [359, 369], "kinetic_energy_percent": {"N": 50, "O": 32}}, {"branches": 2, "range_cm-1": [387, 396], "kinetic_energy_percent": {"O": 67, "N": 13}}, {"branches": 4, "range_cm-1": [410, 425], "kinetic_energy_percent": {"O": 53, "N": 20}}, {"branches": 16, "range_cm-1": [481, 670], "kinetic_energy_percent": {"H": 49, "O": 20, "N": 15, "P": 11}}, {"branches": 4, "range_cm-1": [731, 758], "kinetic_energy_percent": {"H": 68, "C": 21}}, {"branches": 4, "range_cm-1": [775, 815], "kinetic_energy_percent": {"C": 52, "H": 29}}, {"branches": 2, "range_cm-1": [833, 841], "kinetic_energy_percent": {"N": 66, "H": 13}}, {"branches": 2, "range_cm-1": [866, 883], "kinetic_energy_percent": {"N": 60, "P": 18, "H": 13}}, {"branches": 4, "range_cm-1": [1042, 1058], "kinetic_energy_percent": {"N": 63, "H": 22, "O": 12}}, {"branches": 2, "range_cm-1": [1072, 1102], "kinetic_energy_percent": {"O": 71, "P": 22}}, {"branches": 2, "range_cm-1": [1152, 1163], "kinetic_energy_percent": {"H": 57, "N": 21, "O": 18}}, {"branches": 2, "range_cm-1": [1178, 1185], "kinetic_energy_percent": {"H": 58, "N": 22, "O": 17}}, {"branches": 2, "range_cm-1": [1261, 1273], "kinetic_energy_percent": {"O": 49, "P": 38}}, {"branches": 2, "range_cm-1": [1370, 1381], "kinetic_energy_percent": {"H": 62, "N": 22, "O": 10}}, {"branches": 2, "range_cm-1": [1391, 1414], "kinetic_energy_percent": {"H": 63, "N": 17}}, {"branches": 4, "range_cm-1": [1449, 1490], "kinetic_energy_percent": {"C": 55, "H": 29, "N": 12}}, {"branches": 4, "range_cm-1": [1556, 1624], "kinetic_energy_percent": {"H": 61, "C": 22, "N": 11}}, {"branches": 4, "range_cm-1": [1652, 1714], "kinetic_energy_percent": {"C": 52, "H": 23, "N": 13, "O": 12}}, {"branches": 4, "range_cm-1": [3408, 3428], "kinetic_energy_percent": {"H": 96}}, {"branches": 4, "range_cm-1": [3510, 3521], "kinetic_energy_percent": {"H": 93}}, {"branches": 4, "range_cm-1": [3538, 3562], "kinetic_energy_percent": {"H": 90}}], "zero_point_energy_meV_per_atom": 184.5, "vibrational_free_energy_meV_per_atom": {"50 K": 184, "100 K": 183, "200 K": 177, "298 K": 166, "600 K": 110, "1000 K": -5}, "vibrational_entropy_J_per_K_mol_atoms": {"50 K": 1.2, "100 K": 3.7, "200 K": 8.4, "298 K": 12.5, "600 K": 22.7, "1000 K": 32.3}, "isochoric_heat_capacity_J_per_K_mol_atoms": {"50 K": 2.3, "100 K": 5.0, "200 K": 8.9, "298 K": 11.8, "600 K": 17.2, "1000 K": 20.3}, "isochoric_specific_heat_at_298_K_J_per_g_K": 1.04, "mean_on_site_force_constant_N_per_m": {"Na": 64, "C": 933, "P": 1002, "O": 400, "N": 796, "H": 267}, "rms_displacement_along_one_axis_at_298_K_Å": null, "rms_displacement_along_one_axis_at_0_K_Å": null, "rms_displacement_by_axis_at_298_K_Å": null}, "structure": {"cell": {"a": 8.87, "b": 11.625, "c": 6.766, "beta": 103.74}, "sites": [["Na", "4a", 0, 0, 0], ["C", "8f", 0.2068, 0.403, 0.1336], ["P", "4e", 0, 0.2545, 0.25], ["O", "8f", 0.0204, 0.1937, 0.4485], ["O", "8f", 0.1949, 0.0183, 0.816], ["N", "8f", 0.1457, 0.3758, 0.9388], ["N", "8f", 0.1562, 0.3427, 0.2796], ["H", "8f", 0.0852, 0.3012, 0.9098], ["H", "8f", 0.1931, 0.4138, 0.8329], ["H", "8f", 0.2187, 0.3598, 0.4227]], "relaxed_in": "r²SCAN+rVV10", "starting_structure": "a calculated one from the Materials Project"}, "ground_state": {"method": "r²SCAN+rVV10", "program": "dft", "energy_above_hull_meV_per_atom": 38, "magnetic_order": "none"}, "notes_on_the_results": {"notes": ["The mode of 17 cm⁻¹ at q = (1/2, 1/2, 0) is within the calculation's noise of zero, and so might be imaginary.", "The zone's boundary is listed only where a wave doubles the cell. The softest mode there has 40% of its kinetic energy on O, 23% on N, 15% on P and 10% on Na. H moves furthest.", "A mode at Γ or on the zone's boundary is too soft, beside the calculation's noise, to be sure of its frequency or that it's real, so the displacements are unsettled and may be far off, and the sums at 50 to 200 K are less sure than the rest."]}, "run_times": {"this_property": ["r²SCAN+rVV10 single point, 253 runs: from 7 s (36 atoms, 40 k-points) to 26 s (72 atoms, 20 k-points) on 16 vCPUs (AMD EPYC), summing to 74 min.", "r²SCAN DFPT permittivity and Born charges with their ground state (36 atoms, 30 k-points, further k-points of its own for the field's response): 18 s on 16 vCPUs (AMD EPYC).", "phonopy, phonon spectrum and thermal properties from given force constants (36 atoms): 12 s on 4 vCPUs (AMD EPYC).", "phonopy, phonon density of states from given force constants (36 atoms): 5 s on 4 vCPUs (AMD EPYC).", "phonopy, phonon dispersion from given force constants (36 atoms): 2 s on 4 vCPUs (AMD EPYC).", "Together these used 20 vCPU-hours."]}}